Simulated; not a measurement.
{"formula": "PdPtF6", "space_group": "R-3", "property": "phonon spectrum", "method": {"name": "harmonic phonons by finite displacements in r²SCAN", "program": "The DFT code for the forces and phonopy 4.13 for the interpolation, with our own scripts for the force constants and sums", "known_error": "In our tests of r²SCAN on magnetic insulators, mostly with a U, the highest optical frequency at Γ, without any longitudinal shift, was typically 1% from the measured one and at worst 35% (17 crystals), and the entropy, which lacks the spins' part, up to 22% too low (4)."}, "notes": ["The force constants are from frozen waves at 8 distinct wavevectors, on a superlattice that is at least 15 Å across.", "The LO–TO splitting is from Born charges and ε∞ found by perturbation theory with PBEsol+U, on the crystal as relaxed in PBEsol+U, with a U of 3.5 eV on Pd, so the longitudinal modes and the highest frequency are less sure than the rest.", "The optical frequencies at Γ are without the shift of the longitudinal modes.", "The sums over the modes are given whether or not the crystal survives to each temperature, and leave out anharmonicity, thermal expansion and the spins' part.", "An instability between the calculated wavevectors could be missed, as could a weak one to a uniform strain.", "The Debye temperature is that of a Debye spectrum with the same mean frequency, and can lie far from the usual one, which rests on the sound waves.", "The dispersion's lines are in the reciprocal axes of the conventional cell, and run from Γ up to the wave that doubles the primitive cell. A point with * is interpolated, which is least sure for the lowest branches, and can make a real mode imaginary. At ζ = 0 the longitudinal modes have their shift for that direction.", "Wavevectors q are in the reciprocal axes of the conventional cell.", "The values leave out spin–orbit coupling.", "The remaining notes are on the crystal's structure and ground state.", "With spin–orbit coupling a gap in r²SCAN is usually too narrow, so it needn't be nearer the real one than the gap without.", "r²SCAN can choose the wrong magnetic order, or give one to a crystal that really has none."], "caution": "The crystal's structure or ground state is in some doubt; see the notes after the results.", "structure": {"cell": {"a": 5.04, "c": 14.29}, "sites": [["Pd", "3a", 0, 0, 0], ["Pt", "3b", 0, 0, 0.5], ["F", "18f", 0.0099, 0.319, 0.4206]], "relaxed_in": "r²SCAN", "starting_structure": "a measured one from the Crystallography Open Database"}, "values": {"has_imaginary_modes": false, "highest_frequency_cm-1": 612, "optical_frequencies_at_gamma_cm-1": [136, 136, 166, 166, 168, 202, 216, 216, 244, 254, 266, 266, 345, 355, 355, 552, 552, 555, 565, 565, 568], "highest_longitudinal_frequency_at_gamma_cm-1": 610, "frequencies_at_zone_boundary_cm-1": {"q = (0, 1/2, 1)": [62, 62, 82, 93, 115, 149, 155, 160, 164, 230, 233, 245, 262, 267, 279, 341, 355, 366, 554, 556, 564, 565, 565, 575], "q = (0, 0, 3/2)": [84, 84, 91, 91, 111, 122, 150, 150, 183, 226, 226, 247, 300, 302, 302, 324, 328, 328, 551, 551, 570, 570, 573, 612], "q = (1/2, 0, 1/2)": [87, 87, 93, 96, 102, 108, 126, 162, 198, 214, 236, 255, 281, 298, 310, 319, 326, 340, 552, 555, 570, 570, 574, 601]}, "dispersion_cm-1": {"(ζ, 0, 0)": {"ζ = 0": [0, 0, 0, 136, 136, 166, 168, 176, 202, 216, 216, 244, 254, 266, 266, 345, 355, 360, 552, 555, 565, 565, 568, 603], "ζ = 3/8*": [51, 62, 91, 106, 113, 128, 149, 159, 190, 220, 238, 250, 261, 287, 304, 322, 339, 353, 553, 555, 567, 568, 572, 596], "ζ = 3/4": [45, 82, 98, 103, 108, 130, 145, 160, 180, 221, 236, 250, 264, 292, 306, 323, 331, 356, 552, 557, 564, 571, 572, 597], "ζ = 9/8*": [52, 61, 93, 104, 117, 144, 152, 154, 183, 224, 228, 248, 276, 280, 302, 326, 341, 348, 552, 555, 566, 568, 572, 604], "ζ = 3/2": [62, 62, 82, 93, 115, 149, 155, 160, 164, 230, 233, 245, 262, 267, 279, 341, 355, 366, 554, 556, 564, 565, 565, 575]}, "(ζ, ζ, 0)": {"ζ = 0": [0, 0, 0, 136, 136, 166, 168, 176, 202, 216, 216, 244, 254, 266, 266, 345, 355, 360, 552, 555, 565, 565, 568, 603], "ζ = 1/6*": [29, 59, 67, 114, 123, 139, 158, 162, 191, 220, 234, 246, 254, 288, 293, 329, 341, 357, 553, 555, 565, 568, 572, 597], "ζ = 1/4": [45, 87, 94, 101, 105, 122, 148, 157, 185, 226, 240, 250, 253, 301, 303, 316, 335, 357, 552, 557, 565, 570, 573, 594], "ζ = 1/3*": [60, 80, 83, 108, 113, 120, 143, 155, 177, 233, 242, 245, 259, 287, 291, 325, 349, 357, 552, 559, 565, 569, 572, 587], "ζ = 1/2": [62, 62, 82, 93, 115, 149, 155, 160, 164, 230, 233, 245, 262, 267, 279, 341, 355, 366, 554, 556, 564, 565, 565, 575]}, "(0, 0, ζ)": {"ζ = 0": [0, 0, 0, 136, 136, 166, 166, 182, 202, 216, 216, 244, 254, 266, 266, 349, 355, 355, 552, 552, 565, 565, 568, 610], "ζ = 3/8*": [24, 24, 32, 132, 132, 164, 164, 175, 200, 218, 218, 244, 261, 271, 271, 347, 353, 353, 552, 552, 565, 565, 570, 610], "ζ = 3/4*": [46, 46, 63, 122, 122, 159, 159, 159, 193, 221, 221, 246, 276, 281, 281, 340, 345, 345, 553, 553, 566, 566, 572, 609], "ζ = 9/8*": [67, 67, 90, 107, 107, 140, 153, 153, 186, 224, 224, 246, 292, 294, 294, 331, 335, 335, 552, 552, 569, 569, 573, 611], "ζ = 3/2": [84, 84, 91, 91, 111, 122, 150, 150, 183, 226, 226, 247, 300, 302, 302, 324, 328, 328, 551, 551, 570, 570, 573, 612]}}, "density_of_states": {"bin_width_cm-1": 40, "percent_of_modes": [1, 7, 12, 11, 6, 8, 11, 7, 11, 1, 0, 0, 0, 8, 16, 1]}, "mean_frequency_cm-1": 293, "mean_frequency_by_element_cm-1": {"Pd": 162, "Pt": 195, "F": 331}, "debye_temperature_of_the_mean_frequency_K": 562, "widest_gap_cm-1": 185, "branch_groups": [{"branches": 9, "range_cm-1": [0, 202], "kinetic_energy_percent": {"F": 51, "Pd": 27, "Pt": 23}}, {"branches": 9, "range_cm-1": [214, 366], "kinetic_energy_percent": {"F": 88}}, {"branches": 6, "range_cm-1": [551, 612], "kinetic_energy_percent": {"F": 92}}], "zero_point_energy_meV_per_atom": 54.5, "vibrational_free_energy_meV_per_atom": {"50 K": 54, "100 K": 52, "200 K": 39, "298 K": 18, "600 K": -85, "1000 K": -279}, "vibrational_entropy_J_per_K_mol_atoms": {"50 K": 2.4, "100 K": 7.3, "200 K": 16.9, "298 K": 24.4, "600 K": 40.1, "1000 K": 52.4}, "isochoric_heat_capacity_J_per_K_mol_atoms": {"50 K": 4.5, "100 K": 10.2, "200 K": 17.2, "298 K": 20.5, "600 K": 23.6, "1000 K": 24.4}, "isochoric_specific_heat_at_298_K_J_per_g_K": 0.395, "mean_on_site_force_constant_N_per_m": {"Pd": 213, "Pt": 810, "F": 156}, "rms_displacement_along_one_axis_at_298_K_Å": {"Pd": 0.093, "Pt": 0.085, "F": 0.121}, "rms_displacement_along_one_axis_at_0_K_Å": {"Pd": 0.037, "Pt": 0.03, "F": 0.063}, "rms_displacement_by_axis_at_298_K_Å": {"Pd": {"c": 0.088, "perpendicular to c": 0.095}, "Pt": {"c": 0.081, "perpendicular to c": 0.088}, "F": {"c": 0.128, "perpendicular to c": 0.118}}}, "ground_state": {"method": "r²SCAN", "program": "dft", "energy_above_hull_meV_per_atom": 0, "magnetic_order": "ferromagnetic"}, "notes_on_the_results": {"notes": ["The zone's boundary is listed only where a wave doubles the cell. The softest mode there has 51% of its kinetic energy on Pt, 27% on Pd and 22% on F.", "The forces are those of its calculated ferromagnetic order at 0 K.", "The remaining notes are on the crystal's structure and ground state.", "Without a U, the gap in r²SCAN of a compound with moments on an open d shell can be several times too narrow."]}, "run_times": {"this_property": ["r²SCAN single point (8 atoms, 256 k-points, spin-polarised): 14 s on 4 vCPUs (AMD EPYC).", "r²SCAN single point, 90 runs (spin-polarised): from 9 s (8 atoms, 256 k-points) to 1.8 min (32 atoms, 64 k-points) on 16 vCPUs, summing to 48 min.", "PBEsol+U single point, 2 runs (8 atoms, spin-polarised): 7 s (98 k-points) and 15 s (432 k-points) on 4 vCPUs (AMD EPYC).", "PBEsol+U relaxation (8 atoms, 98 k-points, spin-polarised, 7 steps): 14 s on 4 vCPUs (AMD EPYC).", "PBEsol+U single point with band energies, 2 runs (8 atoms, 432 k-points, spin-polarised): 9 s (bands at 10 k-points) and 18 s (bands at 91 k-points) on 4 vCPUs (AMD EPYC).", "PBEsol+U DFPT permittivity and Born charges with their ground state (8 atoms, 162 k-points, 648-point k-mesh for the field's response in a reduced basis, 3,240-point k-mesh for the sum of the electric susceptibility, spin-polarised): 4.1 min on 16 vCPUs (AMD EPYC).", "phonopy, phonon spectrum and thermal properties from given force constants (8 atoms): 4 s on 4 vCPUs (Intel Xeon).", "phonopy, phonon density of states from given force constants (8 atoms): 2 s on 4 vCPUs (Intel Xeon).", "phonopy, phonon dispersion from given force constants (8 atoms): 1 s on 4 vCPUs (Intel Xeon).", "Together these used 14 vCPU-hours."]}}